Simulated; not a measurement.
{"fragment": "Ni(CH2CHCH2)Cp", "formula": "NiC8H10", "covered_by": "Si*, 3 in the cell, or 2.6 a nm²", "abbreviations": {"Cp": "cyclopentadienyl, C5H5"}, "face": "NiSi(111)", "about": "Part of a network of reactions for the thermal atomic layer deposition of NiSi on itself. The slab was cut from the crystal at rev-vdW-DF2's lattice (a = 5.156, b = 3.364, c = 5.600 Å), and is 8.2 Å thick, with its lowest 57% of atoms held and Ni and Si outermost. In rev-vdW-DF2 it had the lowest surface energy, by only 1 to 3%, of 39 endings of 9 low-index faces that aren't polar, each in its smallest cell, at chemical potentials midway between those of the film's equilibria with its two neighbouring solids. In rev-vdW-DF2's tests of this slab with Cl, CO and an adatom, a finer k-mesh than the energies' moved an energy of adsorption by up to 0.01 eV (0.8%), a wider cell (where the site was the same) by 0.009 eV (0.7%), and more held layers by 0.03 eV (2.3%), where the percentages are of those energies' mean size.", "method": "Plane-wave PAW DFT in our DFT code. rev-vdW-DF2 made the structures and vibrations, from starts that learned potentials proposed, and r²SCAN+rVV10, optB88-vdW and RPBE are single points on those structures. optB88-vdW is close kin to rev-vdW-DF2, so their agreement shows little. RPBE has no dispersion, so it binds large fragments too weakly, to the slab and to each other. A star marks what is adsorbed. Energies are electronic, with no zero-point energy unless they say so. PET-MAD ran with D3 dispersion. The slab is Ni42Si48, with its lowest 51 atoms held, in a cell of 1.16 nm² by 27.5 Å, with a dipole correction. Its k-mesh is 2×2 shifted for structures and 3×3 shifted for energies, which are extrapolated from a Gaussian smearing of 0.2 eV. Each energy had a search for lower electronic states. rev-vdW-DF2's also tested for a magnet, and the other methods have spin only where it found one. In a bond or a structure the slab's atoms are marked (s) and the layer's (l), and z is from the slab's highest atom under the layer alone. Atoms count as bonded within 1.22 times the sum of their covalent radii plus 0.1 Å, and hollows of different stacking aren't told apart. Wavenumbers are with the slab held still, so by the reduced mass the stretch of a bond to one of its atoms is too low, by up to about half where that atom is much the lighter. The layer is held still too, so the stretch of a heavy atom's bond to one of its light atoms can be several times too low. The layer serves as the surface. Its atoms stay near their places in the lowest arrangement found in which all touch the slab, and none of the slab's moves by over about 1.8 Å. Each energy is taken against that layer alone. Whatever the equation names is added to the whole layer. Whether such a layer would form, or last at a process's temperature, isn't tested here.", "the_layer_alone_in_rev-vdW-DF2": {"copies_by_their_bonds": {"Si to 2 Ni and 3 Si": 3}}, "known_errors": ["Against 9 binding energies of H, O and small molecules on Ru, Rh and Ir, derived from measurements, the mean absolute error was 0.33 eV (29% of the mean size) in rev-vdW-DF2, 0.49 (43%) in r²SCAN+rVV10, 0.33 (29%) in optB88-vdW and 0.29 (25%) in RPBE. In rev-vdW-DF2, all of them were too strong. RPBE's error is mostly that of NH₃ and two alkanes, which it binds too weakly or not at all. In rev-vdW-DF2, 7 differences between them of over 0.2 eV (0.61 on average) were 25% off, and 100% had the right sign. So rev-vdW-DF2 missed our pass mark (0.2 eV and 25%, with differences under 50% off and 85% right in sign). Trends between faces are barely tested. No measured case had a halogen, a precursor or a large ligand, or was on Mo or a compound.", "In all 26 whole reactions that were checked against tabulated enthalpies (of metal halides, carbonyls and RuO₄), all four methods put the way from the gaseous precursor to the film too far uphill, by a mean 1.6 to 1.9 eV a molecule (47% to 57% of the mean size). Their spread doesn't show this error, and how it's shared among the steps is unknown.", "That check is of clean faces. Among spectators only two values were checked, water's binding among O on Ru and CO's barrier to burning among O on Rh (with 0.44 of a layer, against the measured 0.5), and the mean absolute error was 0.18 eV (20% of the mean size) in rev-vdW-DF2, 0.33 (37%) in r²SCAN+rVV10, 0.18 (21%) in optB88-vdW and 0.27 (30%) in RPBE. These are too few for a pass.", "A lower arrangement may exist. A fragment that is no step's reactant has seldom had such a start.", "Of 161 random states and tops on covered faces, a search twice as long from another seed found one lower by over 0.1 eV for 29 (18%), by 1.12 eV at most, and only a higher one for 25. It found one for 1 of the 2 that had none.", "In 14 random cases with no spin in the narrower cells, VASP's r²SCAN+rVV10 gave the saddles' heights over their two ends within 0.008 eV of this program's on average (1.0% of their mean size), and 0.04 eV at worst."], "search": "The learned potential PET-MAD relaxed 112 starts, and then 96 changes to the lowest. The starts brought the free molecule down onto the layer, and as that could bond its centre to the surface, 72 more were docked. Another learned potential relaxed the lowest again, with more starts. DFT relaxed 6 of the proposed structures. The given state is from one that was taken from the path of a step.", "reaction": "Ni(CH2CHCH2)Cp(g) → Ni(CH2CHCH2)(Cp)*", "its_energy_eV": {"covered": {"rev-vdW-DF2": -1.87, "r²SCAN+rVV10": -2.01, "optB88-vdW": -1.97, "RPBE": -0.5, "range": "1.51 eV, 95% of their mean size (0.14 eV without RPBE)", "signs": "agree"}, "clean": {"rev-vdW-DF2": -1.93, "r²SCAN+rVV10": -2.15, "optB88-vdW": -2.04, "RPBE": -0.57}}, "rise_from_the_clean_face_eV": {"rev-vdW-DF2": 0.06, "r²SCAN+rVV10": 0.14, "optB88-vdW": 0.08, "RPBE": 0.08, "range": "0.08 eV, of values near zero (0.08 eV without RPBE)", "signs": "agree"}, "in_rev-vdW-DF2": {"bonded": "Ni to 1 Si; C to 1 Si (×2)", "bonded_on_the_clean_face": "Ni to 1 Si; C to 1 Si", "bonds_to_the_slab_Å": {"Ni1–Si(s)": [2.25], "C7–Si(l)": [1.91], "C16–Si(l)": [1.93]}, "own_bonds_Å": {"Ni1–C2": 2.06, "Ni1–C5": 2.09, "C2–C5": 1.39, "C5–C7": 1.51, "Ni1–C10": 2.0, "C10–C12": 1.46, "C12–C14": 1.36, "C14–C16": 1.5, "Ni1–C18": 2.14, "C10–C18": 1.41, "C16–C18": 1.51}, "bader_charge_e": -1.23, "bader_charges_e": {"Ni1": 0.25, "C2": -0.15, "C5": -0.07, "C7": -0.63, "C10": -0.12, "C12": -0.06, "C14": -0.06, "C16": -0.59, "C18": -0.12}, "work_function_eV": {"the_layer_alone": 4.85, "with_it": 4.04}, "structure_Å": "Ni1 0.00 0.00 2.19; C2 -1.88 -0.47 2.90; H3 -1.69 -1.22 3.68; H4 -2.56 -0.80 2.11; C5 -1.64 0.88 3.14; H6 -1.28 1.16 4.14; C7 -2.22 2.01 2.34; H8 -3.22 2.29 2.73; H9 -1.59 2.91 2.42; C10 1.27 0.38 3.69; H11 0.90 1.19 4.32; C12 1.36 -1.02 4.09; H13 0.80 -1.46 4.91; C14 2.27 -1.67 3.31; H15 2.54 -2.72 3.38; C16 2.87 -0.71 2.32; H17 3.94 -0.52 2.54; C18 2.04 0.53 2.52; H19 2.36 1.50 2.11; Si(s) -0.09 0.73 0.07; Si(l) -2.41 1.60 0.48; Si(l) 2.91 -1.50 0.56"}, "notes": ["Ni(CH2CHCH2)(Cp)* is bound differently on the clean face (Ni to 1 Si; C to 1 Si), so the two faces' values are of unlike states."], "run_times": ["a search for a fragment's layers with the learned potential PET-MAD (111 atoms): 1,681 s on 16 vCPUs (AMD EPYC).", "anneals by molecular dynamics, and relaxations with a learned potential, and not DFT (93 atoms): 109 s on one shared H100.", "relaxations with a learned potential, and not DFT, 2 runs (93 to 112 atoms): 1 to 17 s each on one shared H100.", "rev-vdW-DF2 relaxation of a slab in our DFT code, 8 runs (93 to 112 atoms): 56 to 1,172 s each on 16 vCPUs (AMD EPYC, Intel Xeon).", "rev-vdW-DF2 single point on a slab in our DFT code, with a search for lower electronic states, 4 runs (93 to 112 atoms): 30 to 416 s each on 16 vCPUs (AMD EPYC, Intel Xeon).", "a search for a fragment's poses with the learned potential PET-MAD (112 atoms): 1,767 s on 16 vCPUs (AMD EPYC).", "r²SCAN+rVV10 single point on a slab in our DFT code, with a search for lower electronic states, 2 runs (93 to 112 atoms): 195 to 434 s each on 16 vCPUs (AMD EPYC, Intel Xeon).", "optB88-vdW single point on a slab in our DFT code, with a search for lower electronic states, 2 runs (93 to 112 atoms): 59 to 73 s each on 16 vCPUs (AMD EPYC).", "RPBE single point on a slab in our DFT code, with a search for lower electronic states, 2 runs (93 to 112 atoms): 44 to 50 s each on 16 vCPUs (AMD EPYC).", "rev-vdW-DF2 force constants of an adsorbate by finite differences in our DFT code, 4 runs (112 atoms): 454 to 1,383 s each on 16 vCPUs (AMD EPYC, Intel Xeon)."]}